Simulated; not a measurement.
{"formula": "Ca2Pd4Ge3As", "space_group": "P-4m2", "property": "relaxed structure and formation energy", "method": {"name": "r²SCAN", "program": "dft", "known_error": "On alloys and other crystals with few anions or none in our tests, it missed measured formation enthalpies by 0.05 eV per atom and volumes by 1.5% on average. Its competing phases and elements may have used any of our builds. Put on one zero, their energies agreed within 0.13 meV per atom in nine of ten, but about one magnetic run in fifty ended in another state."}, "notes": ["A learned potential took the relaxation's first steps, and DFT finished it. No distortion of lower symmetry was looked for, except any that an order of spins or orbitals brings, so the crystal may be unstable against one.", "The hull is built from a list of measured and predicted phases of these elements, in the same method. Most of those were relaxed by a learned potential and then loosely by DFT, which in a few left the potential's cell as it was.", "In our tests the cohesive energies of 22 transition metals missed by 0.4 eV per atom on average, and a compound carries its elements' errors in proportion.", "The states at the Fermi level are averaged over about 0.1 eV.", "A label such as Pd1 counts that element's sites, in the structure's order.", "Our list of phases has no other structure of this formula, so none was compared."], "values": {"formation_energy_eV_per_atom": -0.709, "energy_above_hull_meV_per_atom": 79, "cohesive_energy_eV_per_atom": 4.22, "band_gap_eV": 0.0, "states_at_fermi_level_per_eV_per_atom": 0.45, "unenhanced_sommerfeld_coefficient_mJ_per_K2_per_mol_of_atoms": 1.05, "density_g_per_cm3": 6.98, "volume_Å3_per_atom": 19.0, "magnetic_order": "none", "dimensions_of_bonding": 3, "is_polar": false, "nearest_neighbours_Å": {"Pd–Ge": 2.46, "Pd–As": 2.54, "Ca–Pd": 3.29}, "neighbours": {"Ca": "8 Pd (4 at 3.29 and 4 at 3.35 Å), 6 Ge (2 at 3.29 and 4 at 3.34 Å) and 2 As at 3.29 Å [1 more Ge at 3.78 Å]", "Pd1 and Pd2": "4 Ge at 2.50 Å, 4 Pd at 3.08 Å and 4 Ca at 3.35 Å", "Pd3": "3 Ge (1 at 2.46 and 2 at 2.54 Å), 2 As at 2.54 Å and 4 Ca at 3.29 Å", "Ge1": "4 Pd at 2.54 Å, 4 As at 3.08 Å and 4 Ca at 3.29 Å", "Ge2": "5 Pd (1 at 2.46 and 4 at 2.50 Å) and 4 Ca at 3.34 Å [1 more Ca at 3.78 Å]", "As": "4 Pd at 2.54 Å, 4 Ge at 3.08 Å and 4 Ca at 3.29 Å"}, "shortest_distances_of_other_pairs_Å": {"Ge–Ge": 3.95}, "lowest_mixture_of_other_formulas": [{"formula": "CaPd6Ge4", "space_group": "P-6m2", "share_of_atoms": 0.55, "formation_energy_eV_per_atom": -0.633, "structure_is_from": "Alexandria"}, {"formula": "CaPd2Ge2", "space_group": "I4/mmm", "share_of_atoms": 0.25, "formation_energy_eV_per_atom": -0.729, "structure_is_from": "the Materials Project"}, {"formula": "CaAs", "space_group": "P-62m", "share_of_atoms": 0.2, "formation_energy_eV_per_atom": -1.288, "structure_is_from": "the Materials Project"}], "energy_above_that_mixture_meV_per_atom": 79}, "structure": {"cell": {"a": 4.356, "c": 10.015}, "sites": [["Ca", "2g", 0, 0.5, 0.2535], ["Pd", "1a", 0, 0, 0], ["Pd", "1b", 0.5, 0.5, 0], ["Pd", "2g", 0, 0.5, 0.6309], ["Ge", "1c", 0.5, 0.5, 0.5], ["Ge", "2g", 0, 0.5, 0.8765], ["As", "1d", 0, 0, 0.5]], "relaxed_in": "r²SCAN", "before_relaxation": {"source": "a calculated one from the Alexandria database", "space_group": "P-4m2", "cell": {"a": 4.34, "c": 10.323}, "sites": [["Ca", "2g", 0, 0.5, 0.2527], ["Pd", "1a", 0, 0, 0], ["Pd", "1b", 0.5, 0.5, 0], ["Pd", "2g", 0, 0.5, 0.6349], ["Ge", "1c", 0.5, 0.5, 0.5], ["Ge", "2g", 0, 0.5, 0.874], ["As", "1d", 0, 0, 0.5]]}}, "notes_on_the_results": {"notes": ["Through its 4 As, Ge1 shares edges with 4 Ge, and corners with 4 Ge (Ge–As–Ge 180°). That count leaves out Ca and Pd.", "The formation energy is relative to fcc Ca, fcc Pd (ferromagnetic in r²SCAN, unlike the real metal; the moments lower that metal by about 10 meV per Pd atom), diamond Ge and black As (not its usual form).", "No lower state came from starting with parallel spins."]}, "run_times": {"relaxation_and_ground_state": ["The learned potential PET-MAD, first guess at the structure, which DFT may not use (10 atoms): 14 s on 4 vCPUs (Intel Xeon).", "r²SCAN single point, 5 runs (10 atoms): from 13 s (192 k-points, light settings) to 32 s (486 k-points) on 4 vCPUs (Intel Xeon), summing to 1.8 min.", "r²SCAN relaxation (10 atoms, 196 k-points, 6 steps): 34 s on 4 vCPUs (Intel Xeon).", "r²SCAN single point with band energies (10 atoms, 256 k-points, bands at 126 k-points): 23 s on 16 vCPUs (Intel Xeon).", "Together these used 16 vCPU-minutes."]}}